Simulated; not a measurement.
{"material": "amorphous P₂O₅ on monolayer MoS₂", "family": "amorphous insulators on monolayer channels", "design": {"channel": "MoS2", "host": "P", "guest": null, "share": 0.2, "nitrogen": 0}, "what": "one periodic stack of amorphous P₂O₅ and monolayer MoS₂, with two interfaces", "formula": "Mo12H8O89P34S24", "method": "A stack is periodic, with one perfect trigonal prismatic sheet of 12 formula units between the two faces of a film of the insulator. The film was melted and quenched alone by the learned potential PET-MAD, with every mass set to 25 u, and four hydrogens on each face, which extra anions balance (two H₂O in an oxide). Restraints kept it within 21 Å, the anions apart, and each hydrogen on an anion near its face. That potential, with D3's dispersion, laid the sheet on the film and set the stack's height. Then r²SCAN+rVV10 relaxed its atoms for up to about eight steps at Γ, and r²SCAN at one other k-point lined up the sheet and the film's middle by the potentials at their atoms. The insulator's edges are medians over 6 cells of the glass alone, which PET-MAD quenched and r²SCAN relaxed. They are from PBE0 with 1/ε∞ of exact exchange, in one snapshot of PET-MAD's zero-point and 300 K vibrations. The sheet is cut from the 2H crystal, as r²SCAN+rVV10 relaxes that. Its edges are the free sheet's in HSE06, each moved as spin–orbit coupling moves r²SCAN's. The code is our DFT code, but for the crystal, the spin–orbit shifts and the glass's ε∞, which are VASP's.", "check_against_measurements": {"summary": "This method failed its check, against 20 barriers for holes by photoemission on MoS₂ and WS₂ of one or more layers. A change of insulator was 1.31 eV off (root mean square), where 0.5 was allowed and predicting no change gives 1.28. The values were 1.0 eV off, and the worst, one each of TiO₂ and ZnO, 2.5 eV. Three changes of channel on silica were 0.95 eV off, against 0.57. Six conduction edges by internal photoemission were from 0.4 eV too low to 1.4 eV too high. These figures are from before hydrogen was tethered to the anions in the melt. The channel's gap, which the barrier for electrons subtracts, is unchecked, as are the density, the permittivity and the bonds.", "properties": {}}, "caveats": ["The barriers rest on the dipoles of the film's faces, which the potential and the assumed amount of hydrogen set, and the standard errors leave that out. The potential feels no long-range field, and nothing keeps a film unpolarised. So a stack's barriers are for the film's middle, between faces whose own can differ by 2 eV. An insulator that is grown on a sheet may meet it quite differently, and its screening of the sheet's gap isn't included.", "A stack has a gap if r²SCAN gives it over 0.3 eV at its one k-point. The others are averaged in, and the mean is unsound if they are the majority.", "By our own rule, a cell is partly crystallised if its cations' strongest Bragg peak is over half a perfect crystal's. Glassy ones have 0.15 to 0.4 of it, and some lie between.", "The hybrid's gaps of these glasses can miss those of real films by about 2 eV either way. Silica's is 9.9 eV against a measured 8.9 (Afanas'ev and Stesmans, 2000).", "The quick quench leaves defects in some films, such as molecules of water, or silicon with under four anions."], "this_stack": {"electron_barrier_ev": 1.769, "hole_barrier_ev": 5.05, "r2scan_gap_at_one_k_point_ev": 2.139}, "mean_of_all_stacks": {"electron_barrier_ev": 2.733, "hole_barrier_ev": 4.087, "percent_with_a_gap": 68.75}, "partly_crystallised": false, "strongest_bragg_peak_of_the_cations": 0.296, "closest_pair_across_without_hydrogen": {"atoms": "S–O", "angstrom": 3.14}, "hydrogens_on_no_anion": 0, "oxygens_with_two_or_more_hydrogens": 1, "quench_ps": 14.7, "structure_from_learned_potential": {"lattice_angstrom": [[11.0, 0.0, 0.0], [-5.5, 9.526, 0.0], [0.0, 0.0, 27.248]], "sites_fractional": [["Mo", 0.1633, 0.661, 0.0561], ["S", 0.8296, 0.3272, 0.998], ["S", 0.8287, 0.3281, 0.1121], ["Mo", 0.3298, 0.9949, 0.0565], ["S", 0.9974, 0.6617, 0.9987], ["S", 0.9948, 0.6594, 0.1124], ["Mo", 0.1625, 0.1612, 0.0556], ["S", 0.8299, 0.8274, 0.9987], ["S", 0.8297, 0.8282, 0.113], ["Mo", 0.3299, 0.494, 0.0558], ["S", 0.9956, 0.1602, 0.9986], ["S", 0.996, 0.161, 0.1125], ["Mo", 0.4973, 0.8276, 0.0561], ["S", 0.1639, 0.4957, 0.9988], ["S", 0.1626, 0.4937, 0.1128], ["Mo", 0.4954, 0.327, 0.0553], ["S", 0.1632, 0.9942, 0.999], ["S", 0.1622, 0.9951, 0.1132], ["Mo", 0.6635, 0.6602, 0.056], ["S", 0.329, 0.3279, 0.9985], ["S", 0.3298, 0.3276, 0.1128], ["Mo", 0.8299, 0.9942, 0.0554], ["S", 0.4977, 0.6604, 0.9995], ["S", 0.4968, 0.6602, 0.1131], ["Mo", 0.6624, 0.1608, 0.0552], ["S", 0.33, 0.8285, 0.9996], ["S", 0.3303, 0.828, 0.1135], ["Mo", 0.8287, 0.4934, 0.055], ["S", 0.4941, 0.1599, 0.9988], ["S", 0.4972, 0.1627, 0.1129], ["Mo", 0.9959, 0.8275, 0.056], ["S", 0.662, 0.4938, 0.9982], ["S", 0.662, 0.4923, 0.1123], ["Mo", 0.996, 0.3273, 0.0553], ["S", 0.6625, 0.9934, 0.9983], ["S", 0.6652, 0.9961, 0.1122], ["P", 0.4639, 0.8386, 0.8674], ["O", 0.4313, 0.8454, 0.655], ["O", 0.7149, 0.9914, 0.6768], ["O", 0.6164, 0.2304, 0.7216], ["O", 0.4328, 0.7394, 0.9068], ["P", 0.9238, 0.777, 0.426], ["O", 0.0485, 0.3584, 0.7617], ["O", 0.895, 0.3321, 0.6908], ["O", 0.8274, 0.5152, 0.6772], ["O", 0.885, 0.8443, 0.8453], ["O", 0.0788, 0.927, 0.299], ["P", 0.2804, 0.538, 0.5711], ["O", 0.415, 0.7748, 0.8151], ["P", 0.4738, 0.593, 0.4911], ["O", 0.1323, 0.9883, 0.713], ["P", 0.5301, 0.1134, 0.7533], ["O", 0.3471, 0.0226, 0.5764], ["O", 0.8864, 0.8776, 0.4091], ["P", 0.5873, 0.9518, 0.2383], ["P", 0.6851, 0.5201, 0.4628], ["O", 0.6321, 0.7389, 0.7675], ["O", 0.9683, 0.1527, 0.7036], ["P", 0.265, 0.9921, 0.7129], ["O", 0.879, 0.8444, 0.556], ["O", 0.9259, 0.6748, 0.3834], ["P", 0.2379, 0.5447, 0.2556], ["O", 0.8619, 0.2665, 0.3006], ["O", 0.247, 0.8464, 0.2633], ["O", 0.6157, 0.7755, 0.6039], ["O", 0.5884, 0.5458, 0.4985], ["O", 0.0915, 0.5883, 0.6749], ["P", 0.7473, 0.744, 0.7402], ["O", 0.7002, 0.6432, 0.6937], ["O", 0.6379, 0.1937, 0.8983], ["O", 0.7458, 0.0293, 0.2609], ["O", 0.1075, 0.5343, 0.2292], ["O", 0.9122, 0.755, 0.6411], ["O", 0.1768, 0.408, 0.2874], ["P", 0.1568, 0.7789, 0.4812], ["O", 0.7182, 0.4249, 0.498], ["O", 0.3728, 0.503, 0.5353], ["O", 0.5101, 0.9626, 0.7414], ["P", 0.9126, 0.2397, 0.7325], ["O", 0.6851, 0.5392, 0.6078], ["O", 0.7568, 0.5947, 0.3096], ["P", 0.7728, 0.607, 0.6495], ["P", 0.6898, 0.504, 0.2556], ["P", 0.0289, 0.4744, 0.791], ["O", 0.6514, 0.1925, 0.5294], ["O", 0.6412, 0.4721, 0.4131], ["P", 0.1631, 0.2545, 0.293], ["P", 0.4335, 0.1366, 0.6176], ["O", 0.7987, 0.1595, 0.7666], ["O", 0.0711, 0.7808, 0.8162], ["O", 0.8513, 0.4485, 0.3455], ["O", 0.8294, 0.667, 0.4663], ["O", 0.5604, 0.0466, 0.2092], ["O", 0.617, 0.2106, 0.3296], ["P", 0.7505, 0.3152, 0.3103], ["O", 0.9996, 0.1536, 0.2763], ["P", 0.0919, 0.8235, 0.2703], ["O", 0.9428, 0.5117, 0.7535], ["O", 0.3138, 0.8541, 0.3547], ["P", 0.5719, 0.0838, 0.8621], ["O", 0.1892, 0.2289, 0.3426], ["P", 0.8501, 0.0017, 0.6823], ["P", 0.5348, 0.7957, 0.5664], ["O", 0.0944, 0.3082, 0.8976], ["O", 0.2775, 0.6565, 0.2981], ["O", 0.4139, 0.5749, 0.4429], ["O", 0.8574, 0.8955, 0.7196], ["P", 0.885, 0.6007, 0.3342], ["O", 0.9116, 0.2564, 0.2109], ["O", 0.8046, 0.1441, 0.5878], ["O", 0.8484, 0.7042, 0.7674], ["P", 0.7506, 0.3004, 0.4889], ["O", 0.37, 0.0805, 0.7561], ["O", 0.3746, 0.6978, 0.7314], ["O", 0.3534, 0.5156, 0.7971], ["P", 0.0137, 0.5133, 0.534], ["O", 0.576, 0.1331, 0.6155], ["O", 0.2436, 0.4666, 0.6177], ["O", 0.6218, 0.9677, 0.8575], ["O", 0.4909, 0.8951, 0.2866], ["O", 0.4381, 0.2694, 0.6137], ["P", 0.8806, 0.1795, 0.2574], ["P", 0.9445, 0.8796, 0.6037], ["O", 0.5809, 0.8208, 0.2154], ["O", 0.2032, 0.0944, 0.5201], ["O", 0.1115, 0.9556, 0.6025], ["O", 0.3629, 0.0518, 0.6664], ["O", 0.9687, 0.5511, 0.5784], ["O", 0.0445, 0.6163, 0.4879], ["O", 0.3662, 0.7061, 0.5709], ["O", 0.152, 0.5044, 0.5351], ["P", 0.6628, 0.1057, 0.5745], ["P", 0.3988, 0.8374, 0.7063], ["P", 0.9229, 0.737, 0.8214], ["O", 0.5695, 0.1406, 0.8096], ["P", 0.3365, 0.6336, 0.7848], ["P", 0.3337, 0.8202, 0.3055], ["O", 0.7742, 0.6052, 0.2167], ["O", 0.9617, 0.4376, 0.8391], ["O", 0.4132, 0.9539, 0.872], ["P", 0.2017, 0.9915, 0.5532], ["O", 0.7347, 0.2457, 0.4399], ["O", 0.3597, 0.5792, 0.2241], ["O", 0.552, 0.7498, 0.5121], ["O", 0.9067, 0.3669, 0.51], ["O", 0.9271, 0.9901, 0.6357], ["O", 0.8277, 0.601, 0.8514], ["O", 0.1461, 0.837, 0.5333], ["O", 0.7536, 0.397, 0.2618], ["O", 0.0765, 0.8326, 0.4465], ["O", 0.0315, 0.7823, 0.2184], ["O", 0.2598, 0.8451, 0.7189], ["O", 0.5597, 0.9488, 0.5566], ["O", 0.2449, 0.2448, 0.248], ["O", 0.537, 0.4287, 0.2585], ["O", 0.2958, 0.8132, 0.4661], ["P", 0.9528, 0.4977, 0.6943], ["O", 0.18, 0.6046, 0.7908], ["O", 0.014, 0.6679, 0.3], ["H", 0.9245, 0.7114, 0.2167], ["H", 0.348, 0.3014, 0.2517], ["H", 0.0351, 0.438, 0.2192], ["H", 0.4934, 0.7248, 0.2197], ["H", 0.8632, 0.5351, 0.8518], ["H", 0.1694, 0.3371, 0.8742], ["H", 0.0383, 0.3468, 0.8852], ["H", 0.9587, 0.9402, 0.8405]]}, "structure_after_r2scan": {"lattice_angstrom": [[11.0, 0.0, 0.0], [-5.5, 9.526, 0.0], [0.0, 0.0, 27.248]], "sites_fractional": [["Mo", 0.1738, 0.6275, 0.0501], ["S", 0.841, 0.2942, 0.9928], ["S", 0.8401, 0.2951, 0.1072], ["Mo", 0.3407, 0.961, 0.0501], ["S", 0.0077, 0.6281, 0.9926], ["S", 0.0068, 0.627, 0.1072], ["Mo", 0.1737, 0.1275, 0.0501], ["S", 0.8405, 0.7943, 0.9928], ["S", 0.8405, 0.794, 0.1076], ["Mo", 0.3404, 0.4608, 0.0503], ["S", 0.0069, 0.1274, 0.9929], ["S", 0.0073, 0.1275, 0.1076], ["Mo", 0.5074, 0.7941, 0.0503], ["S", 0.1737, 0.4607, 0.9929], ["S", 0.1735, 0.4606, 0.1075], ["Mo", 0.5069, 0.2944, 0.0497], ["S", 0.1739, 0.9609, 0.9928], ["S", 0.174, 0.9609, 0.1075], ["Mo", 0.6738, 0.6274, 0.0501], ["S", 0.3398, 0.2943, 0.9927], ["S", 0.3406, 0.2941, 0.1075], ["Mo", 0.8407, 0.9609, 0.0502], ["S", 0.5069, 0.6271, 0.9931], ["S", 0.5074, 0.6271, 0.1076], ["Mo", 0.6738, 0.128, 0.0501], ["S", 0.3409, 0.7941, 0.9929], ["S", 0.3405, 0.7942, 0.1076], ["Mo", 0.8404, 0.461, 0.0496], ["S", 0.5071, 0.1278, 0.9928], ["S", 0.5071, 0.1286, 0.1072], ["Mo", 0.0072, 0.7943, 0.0501], ["S", 0.6737, 0.4612, 0.9924], ["S", 0.6734, 0.46, 0.107], ["Mo", 0.0069, 0.294, 0.0502], ["S", 0.6741, 0.9612, 0.993], ["S", 0.6745, 0.9616, 0.1075], ["P", 0.5312, 0.8766, 0.8607], ["O", 0.4435, 0.9014, 0.6508], ["O", 0.7209, 0.0214, 0.6826], ["O", 0.6317, 0.2986, 0.7339], ["O", 0.5421, 0.7733, 0.8898], ["P", 0.9139, 0.7605, 0.4267], ["O", 0.058, 0.4022, 0.7633], ["O", 0.9044, 0.3765, 0.6925], ["O", 0.8291, 0.5545, 0.682], ["O", 0.9056, 0.9065, 0.8452], ["O", 0.0487, 0.8948, 0.3026], ["P", 0.2761, 0.5361, 0.5793], ["O", 0.4197, 0.8179, 0.8171], ["P", 0.4748, 0.5888, 0.5021], ["O", 0.1465, 0.0465, 0.7037], ["P", 0.5348, 0.167, 0.757], ["O", 0.3283, 0.0195, 0.5778], ["O", 0.8793, 0.8644, 0.4116], ["P", 0.5609, 0.9193, 0.2396], ["P", 0.6768, 0.5112, 0.4684], ["O", 0.6442, 0.7976, 0.7719], ["O", 0.974, 0.1945, 0.7068], ["P", 0.2801, 0.0528, 0.7069], ["O", 0.8609, 0.8763, 0.5603], ["O", 0.9056, 0.6529, 0.385], ["P", 0.2085, 0.5125, 0.2546], ["O", 0.8267, 0.2306, 0.3053], ["O", 0.2178, 0.8185, 0.265], ["O", 0.6107, 0.7924, 0.6166], ["O", 0.587, 0.5382, 0.5072], ["O", 0.0938, 0.6352, 0.6765], ["P", 0.7569, 0.7904, 0.7473], ["O", 0.7034, 0.6823, 0.7025], ["O", 0.7211, 0.2448, 0.883], ["O", 0.717, 0.9959, 0.2643], ["O", 0.0815, 0.5072, 0.2276], ["O", 0.9016, 0.7864, 0.644], ["O", 0.1403, 0.376, 0.2868], ["P", 0.1473, 0.7747, 0.486], ["O", 0.7149, 0.4154, 0.5015], ["O", 0.3717, 0.4995, 0.546], ["O", 0.523, 0.0258, 0.736], ["P", 0.9208, 0.2854, 0.7352], ["O", 0.6674, 0.5635, 0.6182], ["O", 0.7296, 0.5658, 0.3135], ["P", 0.7646, 0.6402, 0.657], ["P", 0.6584, 0.4712, 0.259], ["P", 0.0489, 0.525, 0.7922], ["O", 0.6534, 0.1734, 0.52], ["O", 0.6229, 0.4625, 0.4196], ["P", 0.1315, 0.2267, 0.297], ["P", 0.433, 0.1601, 0.6067], ["O", 0.8038, 0.2082, 0.7683], ["O", 0.0954, 0.8512, 0.8116], ["O", 0.83, 0.4238, 0.3485], ["O", 0.8227, 0.6567, 0.4697], ["O", 0.5381, 0.0154, 0.2098], ["O", 0.5905, 0.1886, 0.339], ["P", 0.7213, 0.2855, 0.3158], ["O", 0.9679, 0.1214, 0.2822], ["P", 0.0629, 0.7949, 0.2718], ["O", 0.9511, 0.5536, 0.7566], ["O", 0.2817, 0.8153, 0.3561], ["P", 0.623, 0.1206, 0.8568], ["O", 0.1619, 0.2125, 0.3474], ["P", 0.8598, 0.0403, 0.6875], ["P", 0.5309, 0.7983, 0.5755], ["O", 0.0658, 0.2523, 0.8655], ["O", 0.2493, 0.626, 0.297], ["O", 0.4141, 0.5771, 0.4543], ["O", 0.874, 0.9362, 0.724], ["P", 0.8602, 0.5737, 0.3361], ["O", 0.8835, 0.2265, 0.2156], ["O", 0.7971, 0.1466, 0.5886], ["O", 0.8483, 0.7441, 0.7764], ["P", 0.7597, 0.3022, 0.4874], ["O", 0.3754, 0.1356, 0.7522], ["O", 0.3961, 0.7644, 0.7287], ["O", 0.3705, 0.5682, 0.7876], ["P", 0.0113, 0.5088, 0.5391], ["O", 0.5734, 0.1529, 0.6062], ["O", 0.2342, 0.4659, 0.626], ["O", 0.6671, 0.0099, 0.8363], ["O", 0.4607, 0.8667, 0.2878], ["O", 0.4423, 0.2871, 0.5881], ["P", 0.8499, 0.1474, 0.2614], ["P", 0.9347, 0.9107, 0.6066], ["O", 0.5555, 0.7872, 0.2188], ["O", 0.193, 0.0896, 0.5156], ["O", 0.0998, 0.975, 0.6015], ["O", 0.3878, 0.1271, 0.6626], ["O", 0.9619, 0.545, 0.5829], ["O", 0.0423, 0.6106, 0.493], ["O", 0.3626, 0.7045, 0.5789], ["O", 0.151, 0.5024, 0.5418], ["P", 0.6579, 0.1061, 0.5714], ["P", 0.4147, 0.8987, 0.7024], ["P", 0.9497, 0.8006, 0.8254], ["O", 0.5415, 0.149, 0.8138], ["P", 0.3537, 0.6887, 0.7808], ["P", 0.3042, 0.7879, 0.3061], ["O", 0.7448, 0.57, 0.2203], ["O", 0.0002, 0.5012, 0.8426], ["O", 0.4931, 0.9888, 0.8849], ["P", 0.1856, 0.9922, 0.5525], ["O", 0.7629, 0.272, 0.4362], ["O", 0.3319, 0.5427, 0.2249], ["O", 0.5572, 0.7433, 0.5244], ["O", 0.9073, 0.3626, 0.5147], ["O", 0.9342, 0.0281, 0.6398], ["O", 0.8777, 0.6711, 0.8599], ["O", 0.1189, 0.8326, 0.5361], ["O", 0.7188, 0.3615, 0.2668], ["O", 0.0683, 0.8132, 0.4458], ["O", 0.0026, 0.7575, 0.22], ["O", 0.2741, 0.9055, 0.7119], ["O", 0.5526, 0.9461, 0.5586], ["O", 0.2119, 0.2085, 0.2534], ["O", 0.5063, 0.3996, 0.2637], ["O", 0.2927, 0.8194, 0.477], ["P", 0.9581, 0.5414, 0.6977], ["O", 0.1958, 0.6568, 0.783], ["O", 0.9862, 0.638, 0.3007], ["H", 0.8973, 0.6848, 0.2177], ["H", 0.3149, 0.2649, 0.2567], ["H", 0.0074, 0.4118, 0.2175], ["H", 0.4678, 0.6913, 0.2202], ["H", 0.9165, 0.6075, 0.8589], ["H", 0.164, 0.3149, 0.8718], ["H", 0.0207, 0.3, 0.8796], ["H", 0.9761, 0.9917, 0.8612]]}, "definitions": "The barrier for holes is the channel's valence edge less the insulator's, and that for electrons is the insulator's conduction edge less the channel's. By our own rule, the glass's valence edge passes over one filled level for every 20 anions, which in oxides usually puts it 0.2 to 0.7 eV under the highest, and with nitrogen can put it further. Its conduction edge passes over up to as many empty levels that are spread over fewer than ten atoms.", "run_times": ["r²SCAN and HSE06 on the channel in our DFT code, 2 runs (3 to 12 atoms): 8 to 30 s each on 16 vCPUs (AMD EPYC, Intel Xeon).", "melt, quench and vibrations of the glass with PET-MAD, 6 runs (112 atoms): 2,227 to 4,585 s each on 4 vCPUs (AMD EPYC).", "r²SCAN relaxation of the glass in our DFT code, 6 runs (112 atoms): 419 to 1,302 s each on 16 vCPUs (AMD EPYC, Intel Xeon).", "levels of the glass in our DFT code, once with HSE06 and twice with dielectric-dependent PBE0, 6 runs (112 atoms): 231 to 445 s each on 16 vCPUs (AMD EPYC, Intel Xeon).", "melt and quench of the film with PET-MAD, 16 runs (131 atoms): 1,345 to 3,833 s each on 4 vCPUs (AMD EPYC, Intel Xeon).", "relaxation of the sheet on the film with PET-MAD and D3, 16 runs (167 atoms): 310 to 836 s each on 4 vCPUs (AMD EPYC, Intel Xeon).", "r²SCAN+rVV10 relaxation of the stack in our DFT code, 16 runs (167 atoms): 58 to 275 s each on 16 vCPUs (AMD EPYC, Intel Xeon)."]}